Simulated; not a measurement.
{"formula": "RaZnAsF", "space_group": "P4/nmm", "property": "lattice thermal conductivity", "of": {"temperature_K": 600}, "method": {"name": "the phonons' Boltzmann equation with three-phonon, four-phonon and isotope scattering, and wave-like tunnelling between branches, on forces from r²SCAN", "program": "The DFT code, phono3py 4.13 and FourPhonon 1.3, with our own scripts for the force constants", "known_error": "In our tests near 300 K, some in PBEsol, crystals that were too anharmonic for this method or had imaginary modes came out at 0.3 to 4 times the measured value."}, "notes": ["The crystal is taken as perfectly ordered, and any mixing of its elements on one kind of site, as in a solid solution, would usually lower the conductivity, and greatly if their masses differ widely.", "Ra is taken as one isotope, and the defects that radioactive decay leaves in a real crystal, which lower its conductivity, are left out.", "Wavevectors q are in the reciprocal axes of the conventional cell.", "The vibrations are calculated without spin–orbit coupling, which can shift them with such heavy atoms.", "The remaining notes are on the crystal's structure and ground state.", "Nearly all the compounds of Ra from which the hull is built are copies of like elements' compounds, so a missing competing phase is likelier than usual.", "With spin–orbit coupling a gap in r²SCAN is usually too narrow, so it needn't be nearer the real one than the gap without."], "caution": "Some of these results are doubtful; see the notes after them.", "structure": {"origin_choice": 2, "cell": {"a": 4.299, "c": 9.849}, "sites": [["Ra", "2c", 0.25, 0.25, 0.3326], ["Zn", "2a", 0.75, 0.25, 0], ["As", "2c", 0.25, 0.25, 0.8528], ["F", "2b", 0.75, 0.25, 0.5]], "relaxed_in": "r²SCAN", "starting_structure": "a guess, made by putting other elements into another crystal's structure, with its cell estimated from like compounds, by learned potentials and a fit to DFT's volumes"}, "values": {"conductivity_W_per_m_K": null}, "ground_state": {"method": "r²SCAN", "program": "dft", "energy_above_hull_meV_per_atom": 0, "magnetic_order": "none"}, "notes_on_the_results": {"notes": ["The conductivity isn't settled, since in displacements as large as thermal motion's at 600 K the cubic forces are 32.8% of the harmonic ones, and we trust force constants of the lattice at rest only up to 30%. Its phonons' widths are on average 5.4% of their frequencies. The fitted force constants give no imaginary phonon.", "The solution itself came to 1.65 W/(m K), as a mean over directions. That and the figures below may be far off, and count as no values. In our tests, crystals that were too anharmonic mostly came out at 0.4 to 0.9 times their measured conductivities, but CuI at 4 times. The force constants were fitted to the forces in 90 randomly displaced supercells, with Born charges found by perturbation theory with r²SCAN.", "By direction, the solution came to 1.86 W/(m K) in the plane of a and b, and 1.22 along c.", "The heat capacity is 1.80 MJ/(m³ K). In displacements as large as classical thermal motion's, the cubic forces are 33% of the harmonic ones. The strongest bonds set that figure, which says little of a loosely held atom. Over all the modes, most of which carry little heat, the phonons' widths are on average 5.4% of their frequencies. Four-phonon collisions make 13% of the scattering of those that carry the heat.", "Half of the heat is carried by phonons below 42 cm⁻¹, and nine tenths below 97, in a spectrum that reaches 338. Half is carried by free paths of over 9.7 nm, in modes that hold 1.9% of the heat capacity. Half is carried by phonons that are faster than 1.7 km/s, and half by those that live longer than 6.0 ps. These medians follow whichever modes still carry the heat, so more scattering can raise them.", "By frequency, in steps of 25 cm⁻¹ from zero, the shares of the heat are 27, 33, 19, 11, 2, 0, 0, 1 and 3%, with 3% above 225. By branch, counted from the lowest at each wavevector, the first 6 carry 23, 17, 27, 5, 5 and 3%, and the other 18 together 20%.", "These are the 8 modes with the largest shares of the heat on this mesh of 1,183 wavevectors, each with its number of equivalent wavevectors, its frequency, speed and lifetime, and their joint share: branch 3 at q = (0, 0, 1/7), ×2, 16 cm⁻¹, 3.2 km/s, 130 ps, 5.1%; branch 3 at q = (1/13, 0, 0), ×4, 22 cm⁻¹, 3.6 km/s, 33 ps, 4.4%; branch 1 at q = (1/13, 0, 0), ×4, 11 cm⁻¹, 1.8 km/s, 92 ps, 3.1%; branch 3 at q = (1/13, 0, 1/7), ×8, 28 cm⁻¹, 3.6 km/s, 14 ps, 2.9%; branch 1 at q = (1/13, 0, 1/7), ×8, 14 cm⁻¹, 1.8 km/s, 38 ps, 1.9%; branch 3 at q = (1/13, 1/13, 0), ×4, 29 cm⁻¹, 3.3 km/s, 20 ps, 1.8%; branch 2 at q = (1/13, 0, 1/7), ×8, 15 cm⁻¹, 1.9 km/s, 27 ps, 1.6%; branch 1 at q = (1/13, 1/13, 1/7), ×8, 17 cm⁻¹, 1.9 km/s, 26 ps, 1.4%. The modes nearest Γ also stand for the longer waves that the mesh misses, so their shares, and those of the lowest frequencies, depend on the mesh.", "It would be 18% higher without four-phonon scattering, the same with one isotope of each element, and 2% lower by relaxation times, which treat every collision as resisting the flow. Tunnelling between modes gives 8% of it, or 0.14 W/(m K), which is left out of the shares of the heat above. Our own correction for the longest sound waves, which phono3py's mesh samples poorly, gives 10% of the conductivity. In grains of 100 nm, whose walls scatter every phonon, it is 1.31 W/(m K), or 79% as much. That includes 0.14 W/(m K) of tunnelling, which was calculated again with the walls' scattering added to the modes' widths. Of the heat in those grains, tunnelling aside, half is carried below 50 cm⁻¹ and nine tenths below 116, and the lowest three branches carry 60%. With tunnelling, the conductivity within such a grain is 1.55 W/(m K) along a, 1.55 along b and 0.83 along c. Tunnelling isn't calculated again for the mean values without four-phonon scattering and with one isotope of each element, but is held at 0.14 W/(m K).", "By the fitted force constants, the lowest optical mode at Γ is 58 cm⁻¹, moving the atoms mostly perpendicular to c, with 72% of its kinetic energy on Ra and 21% on As; and the lowest mode of the waves that double the cell, at Z, is 32 cm⁻¹, moving the atoms mostly perpendicular to c, with 85% of its kinetic energy on Ra. Under 40 cm⁻¹ the fit can be off by tens of cm⁻¹, and can hide a weak instability. A mode can be low because its atoms are heavy, so these shares needn't show which atom is held most loosely.", "At 600 K its phonons are strongly damped. Heat then also shifts their frequencies, which is left out, and can change the value by a third or more.", "A separate calculation of its harmonic spectrum, by frozen waves, found no imaginary mode at its own wavevectors.", "The remaining notes are on the crystal's structure and ground state.", "In r²SCAN, a gap as narrow as this crystal's is often half the real one, or less."]}, "run_times": {"this_property": ["Drawing of randomly displaced supercells: 1 s on 4 vCPUs (Intel Xeon).", "r²SCAN single point, 94 runs: from 42 s (24 atoms, 36 k-points) to 7.7 min (40 atoms, 4×4×4 k-mesh) on 16 vCPUs (Intel Xeon), summing to 3.4 h.", "r²SCAN DFPT permittivity and Born charges with their ground state (8 atoms, 216 k-points, 288-point k-mesh for the field's response in a reduced basis, 1,584-point k-mesh for the sum of the electric susceptibility): 5.0 min on 16 vCPUs (Intel Xeon).", "phono3py and FourPhonon, phonon Boltzmann transport with three-phonon scattering and randomly sampled four-phonon processes, after a fit of force constants to given forces (8 atoms, 1,183 three-phonon q-points): 2.7 min on 16 vCPUs (Intel Xeon).", "Together these used 57 vCPU-hours."]}}